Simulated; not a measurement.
{"formula": "SnVF4", "space_group": "C2/c", "property": "electronic permittivity and Born charges", "method": {"name": "HSE06 perturbation theory, with the ions held, on the structure from r²SCAN+U (U = 1 eV on V), in its magnetic order", "program": "dft", "known_error": "In our tests of HSE06 on 15 magnetic insulators, beside four in which it gave no value or didn't finish, the electronic permittivity was typically 6% from the measured one, and no crystal's mean error was much over 10%, except in two compounds of Eu, whose values were 20 and 51% too high."}, "notes": ["The indices and the reflectance, at normal incidence, hold well below the gap and above the vibrations, and the polarisability is by Clausius and Mossotti's relation. A single permittivity is a mean over directions, and the single index and the reflectance follow from the mean electronic permittivity. The principal indices are listed lowest first, and the birefringence is their spread.", "Tensors have x along a and y in the plane of a and b, and a Born tensor is that of the atom at its site's listed position, with a row for each direction of the field. An element's sites are numbered in the structure's order.", "The values leave out spin–orbit coupling.", "The remaining notes are on the crystal's structure and ground state.", "In our tests on five chlorides and bromides, the gap in r²SCAN with a U was up to 1.5 eV too narrow. We have tested no fluoride, whose gap may be several eV too narrow.", "r²SCAN+U can choose the wrong magnetic order, or give one to a crystal that really has none."], "caution": "Some of these results are doubtful; see the notes after them.", "values": {"electronic_permittivity": 2.98, "refractive_index": 1.73, "principal_refractive_indices": [1.694, 1.718, 1.764], "birefringence": 0.071, "reflectance_below_the_gap": 0.071, "electronic_polarisability_Å3_per_formula_unit": 8.32, "electronic_permittivity_tensor": [[2.98, 0, 0.12], [0, 2.95, 0], [0.12, 0, 3.0]], "born_charges_e": [{"site": "Sn", "mean": 3.23, "tensor": [[3.1, 0, 0.96], [0, 3.07, 0], [0.99, 0, 3.53]]}, {"site": "V", "mean": 2.15, "tensor": [[2.13, 0, -0.32], [0, 2.08, 0], [-0.38, 0, 2.23]]}, {"site": "F1", "mean": -1.41, "tensor": [[-1.61, -0.03, -0.14], [-0.06, -1.47, -0.8], [-0.15, -0.74, -1.16]]}, {"site": "F2", "mean": -1.28, "tensor": [[-1.01, 0.17, -0.19], [0.16, -1.1, 0.2], [-0.16, 0.19, -1.72]]}]}, "structure": {"cell": {"a": 7.306, "b": 11.229, "c": 5.229, "beta": 125.08}, "sites": [["Sn", "4e", 0, 0.1496, 0.25], ["V", "4e", 0, 0.5784, 0.25], ["F", "8f", 0.1511, 0.2871, 0.6437], ["F", "8f", 0.1977, 0.451, 0.2267]], "relaxed_in": "r²SCAN+U (U = 1 eV on V)", "starting_structure": "a calculated one from the Alexandria database"}, "ground_state": {"method": "r²SCAN+U", "program": "dft", "energy_above_hull_meV_per_atom": 108, "magnetic_order": "antiferromagnetic"}, "notes_on_the_results": {"notes": ["Where the gap without exact exchange is narrow or closed, as it is here, HSE06's electronic permittivity can be far off.", "The structure's stability wasn't tested in HSE06. In r²SCAN+U a vibration at Γ is imaginary, at 64i cm⁻¹."]}, "run_times": {"this_property": ["HSE06 single point (12 atoms, 54 k-points, spin-polarised): 42 s on 16 vCPUs (AMD EPYC).", "HSE06 DFPT permittivity and Born charges with their ground state (12 atoms, 54 k-points, further k-points of its own for the field's response, spin-polarised): 4.8 min on 32 vCPUs (Intel Xeon).", "Together these used 2.7 vCPU-hours."]}}